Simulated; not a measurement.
{"formula": "CaO2", "space_group": "Pna2_1", "property": "band gap's change with temperature", "method": {"name": "the non-adiabatic theory of Allen, Heine and Cardona, with r²SCAN's electrons and harmonic phonons from displaced atoms in a supercell, and a learned potential's thermal expansion", "program": "VASP 6.6.1, with our DFT code for the Born charges, the electronic permittivity and the expansion's effect on the gap; UPET 0.3.1 for the learned potentials; phonopy 4.13.0 to test the phonons; and our own scripts for the force constants, the longest polar waves, Fröhlich's estimate and the expansion", "known_error": "In our tests on tetrahedral group IV, III–V and II–VI semiconductors, 12 slopes near 300 K were typically 12% off measurement, mostly too gentle, and 15 zero-point shifts 40% off (most against the values in Miglio et al., arXiv:2011.12765), mostly too large in size, but other crystals may err far more: in LiH the method missed nearly all of the gap's measured fall from 0 to 300 K."}, "notes": ["Each shift, and each change of the cell, is from the static crystal, whose atoms are at rest. A band edge's shift is positive upward in energy. The edges' wave vectors are the ground state's, and a real or warm crystal may order its valleys otherwise. Excitons, spin–orbit coupling and the phonons' anharmonicity are left out.", "The thermal expansion is by the quasi-harmonic approximation to first order, in the learned potential PET-OMAD, on a structure that the potential relaxed and DFT didn't. Its strains are put on the cell that is given, and DFT gives their effect on the gap.", "Such potentials' expansions are typically 10 to 20% off measurement, and sometimes far more, and they often err on which axis expands more.", "The phonons were calculated in one supercell, of 96 atoms and with one wave vector for its electrons, and interpolated to a mesh of 12×20×16, with a correction for longer polar waves.", "A broadening of the levels by 20 meV leaves the polar phonons' part of the slope unsure by about 20%, and usually too steep.", "The interpolation has the atoms' dipoles but not their quadrupoles, which overstates the piezoelectric coupling to sound, and can steepen the gap's fall by a few hundredths of a meV/K.", "Fröhlich's binding, αħω, is what the field of the polar phonons alone would give a carrier at its band edge, and is only for comparison. Its mass is the square of the mean of √m over directions and over the edge's bands, a polar phonon's energy from the edge.", "A band edge's k is in the reciprocal vectors of the cell that is given.", "The gap at 300 K is the ground state's gap plus the shift, so it has that gap's error.", "The remaining notes are on the crystal's structure and ground state.", "The gap in r²SCAN is typically 20 to 30% too narrow, by our tests."], "caution": "Some of these results are doubtful; see the notes after them.", "structure": {"cell": {"a": 7.035, "b": 3.581, "c": 5.908}, "sites": [["Ca", "4a", 0.1264, 0.1534, 0], ["O", "4a", 0.081, 0.3492, 0.3933], ["O", "4a", 0.1653, 0.1592, 0.5946]], "relaxed_in": "r²SCAN", "starting_structure": "a calculated one from the Open Quantum Materials Database"}, "values": {"slope_at_300_K_meV_per_K": -1.75, "zero_point_shift_meV": -1599, "shift_at_300_K_meV": -1835, "change_from_0_to_300_K_meV": -236, "band_gap_at_300_K_in_r²SCAN_eV": 2.37, "by_vibrations_at_a_fixed_lattice": {"slope_at_300_K_meV_per_K": -1.67, "zero_point_shift_meV": -1580, "shift_at_300_K_meV": -1804}, "by_thermal_expansion": {"slope_at_300_K_meV_per_K": -0.07, "zero_point_shift_meV": -19, "shift_at_300_K_meV": -32}, "valence_edge_at_a_fixed_lattice": {"at": "a point near k = (0.5, 0.42, 0.4)", "slope_at_300_K_meV_per_K": 0.52, "zero_point_shift_meV": 427, "shift_at_300_K_meV": 501}, "conduction_edge_at_a_fixed_lattice": {"at": "a point near k = (0.5, 0.29, 0.37)", "slope_at_300_K_meV_per_K": -1.16, "zero_point_shift_meV": -1153, "shift_at_300_K_meV": -1303}, "frohlich_coupling": {"hole": 8.3, "electron": 5.1}, "frohlich_binding_meV": {"hole": 476, "electron": 295}, "frohlich_mass_m_e": {"hole": 7.5, "electron": 2.9}, "mean_electronic_permittivity": 3.2, "mean_static_permittivity": 8.7, "mean_polar_phonon_meV": 57, "mean_phonon_meV": 42, "rms_displacement_along_one_axis_pm": {"O": {"0 K": 6.0, "300 K": 8.9}, "Ca": {"0 K": 4.6, "300 K": 7.7}}, "volume_change_in_a_learned_potential_percent": {"0 K": 0.88, "300 K": 1.45}, "axes_change_at_300_K_in_a_learned_potential_percent": {"a": 0.7, "b": 0.35, "c": 0.39}}, "ground_state": {"method": "r²SCAN", "program": "our DFT code", "energy_above_hull_meV_per_atom": 0, "band_gap_eV": 4.21, "magnetic_order": "none"}, "notes_on_the_results": {"notes": ["The zero-point shift is larger than 1.5 eV, far beyond any that we have tested, so it's doubtful.", "A second learned potential, PET-MAD, gives its own expansion, likewise of a structure that it relaxed, which moves the gap by −24 meV at 0 K and −40 meV at 300 K, with a slope of −0.095 meV/K.", "Halving that mesh moves the shifts at 0 and 300 K by 1 and 4 meV, and the slope by 0.02 meV/K.", "A hole couples so strongly that it may well trap itself, which this theory leaves out.", "In VASP's runs for the vibrations, the gap between the wave vectors of the ground state's edges is 4.10 eV before any shift."]}, "run_times": {"this_property": ["Our DFT code, r²SCAN single point, 8 runs (12 atoms): from 6 s (60 k-points) to 21 s (270 k-points) on 4 vCPUs, summing to 1.9 min.", "Our DFT code, r²SCAN DFPT permittivity and Born charges with their ground state (12 atoms, 60 k-points, further k-points of its own for the field's response): 9 s on 16 vCPUs (AMD EPYC).", "The learned potential PET-OMAD, relaxation, and quasi-harmonic phonons in supercells (12-atom unit cell): 97 s on 4 vCPUs (Intel Xeon).", "Our DFT code, r²SCAN single point with band energies, 14 runs (12 atoms, 60 k-points): from 6 s (bands at 1 k-point) to 19 s (bands at 57 k-points) on 4 vCPUs, summing to 2.8 min.", "The learned potential PET-MAD, relaxation, and quasi-harmonic phonons in supercells (12-atom unit cell): 1.9 min on 4 vCPUs (Intel Xeon)."]}}